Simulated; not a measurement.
{"formula": "Ba3ZnGa2", "space_group": "Cmmm", "property": "relaxed structure and formation energy", "method": {"name": "r²SCAN", "program": "dft", "known_error": "On alloys and other crystals with few anions or none in our tests, it missed measured formation enthalpies by 0.05 eV per atom and volumes by 1.5% on average. Its competing phases and elements may have used any of our builds. Put on one zero, their energies agreed within 0.13 meV per atom in nine of ten, but about one magnetic run in fifty ended in another state."}, "notes": ["A learned potential took the relaxation's first steps, and DFT finished it. No distortion of lower symmetry was looked for, except any that an order of spins or orbitals brings, so the crystal may be unstable against one.", "The hull is built from a list of measured and predicted phases of these elements, in the same method. Most of those were relaxed by a learned potential and then loosely by DFT, which in a few left the potential's cell as it was.", "The states at the Fermi level are averaged over about 0.1 eV.", "A label such as Ba1 counts that element's sites, in the structure's order.", "The formation energy is relative to bcc Ba, hcp Zn and α-Ga.", "Our list of phases has no other structure of this formula, so none was compared."], "values": {"formation_energy_eV_per_atom": -0.291, "energy_above_hull_meV_per_atom": 103, "cohesive_energy_eV_per_atom": 2.5, "band_gap_eV": 0.0, "states_at_fermi_level_per_eV_per_atom": 0.76, "unenhanced_sommerfeld_coefficient_mJ_per_K2_per_mol_of_atoms": 1.78, "density_g_per_cm3": 5.04, "volume_Å3_per_atom": 33.87, "magnetic_order": "none", "dimensions_of_bonding": 3, "is_polar": false, "nearest_neighbours_Å": {"Ba–Ga": 3.51, "Ba–Zn": 3.53}, "neighbours": {"Ba1": "4 Zn at 3.53 Å, 4 Ga at 3.56 Å and 6 Ba (4 at 4.07 and 2 at 4.08 Å)", "Ba2": "6 Ga (2 at 3.51 and 4 at 3.53 Å), 2 Zn at 3.53 Å and 6 Ba (4 at 4.07 and 2 at 4.08 Å)", "Zn": "8 Ba at 3.53 Å [cube]", "Ga": "8 Ba (2 at 3.51, 4 at 3.53 and 2 at 3.56 Å)"}, "lowest_mixture_of_other_formulas": [{"formula": "Ba8Ga7", "space_group": "P2_13", "share_of_atoms": 0.714, "formation_energy_eV_per_atom": -0.468, "structure_is_from": "the Materials Project"}, {"formula": "Ba2Zn3", "space_group": "Immm", "share_of_atoms": 0.268, "formation_energy_eV_per_atom": -0.215, "structure_is_from": "Alexandria"}, {"formula": "Ba2Zn", "space_group": "I4/mmm", "share_of_atoms": 0.018, "formation_energy_eV_per_atom": -0.149, "structure_is_from": "the Materials Project"}], "energy_above_that_mixture_meV_per_atom": 103}, "structure": {"cell": {"a": 5.756, "b": 17.287, "c": 4.085}, "sites": [["Ba", "2a", 0, 0, 0], ["Ba", "4i", 0, 0.3333, 0], ["Zn", "2c", 0.5, 0, 0.5], ["Ga", "4j", 0, 0.1684, 0.5]], "relaxed_in": "r²SCAN", "before_relaxation": {"source": "a guess, made by putting other elements into a known structure and scaling its cell", "space_group": "Cmmm", "cell": {"a": 5.758, "b": 17.23, "c": 4.082}, "sites": [["Ba", "2a", 0, 0, 0], ["Ba", "4i", 0, 0.3402, 0], ["Zn", "2c", 0.5, 0, 0.5], ["Ga", "4j", 0, 0.1728, 0.5]]}}, "notes_on_the_results": {"notes": ["No lower state came from starting with parallel or opposed spins."]}, "run_times": {"relaxation_and_ground_state": ["The learned potential PET-MAD, first guess at the structure, which DFT may not use (6 atoms): 17 s on 4 vCPUs (AMD EPYC).", "r²SCAN single point, 9 runs: from 9 s (6 atoms, 144 k-points, light settings) to 28 s (12 atoms, 72 k-points, spin-polarised, light settings) on 4 vCPUs (AMD EPYC), summing to 2.8 min.", "r²SCAN single point (12 atoms, 72 k-points, spin-polarised, light settings): 12 s on 16 vCPUs (AMD EPYC).", "r²SCAN relaxation (6 atoms, 224 k-points, 4 steps): 6 s on 16 vCPUs (AMD EPYC).", "r²SCAN single point with band energies (6 atoms, 240 k-points, bands at 202 k-points): 8 s on 16 vCPUs (AMD EPYC).", "Together these used 19 vCPU-minutes."]}}